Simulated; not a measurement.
{"formula": "ScIr4B4", "space_group": "P4_2/nmc", "property": "relaxed structure and formation energy", "method": {"name": "r²SCAN", "program": "our DFT code", "known_error": "On alloys and other crystals with few anions or none in our tests, it missed measured formation enthalpies by 0.05 eV per atom and volumes by 1.5% on average. Its competing phases and elements may have used any of our builds. Put on one zero, their energies agreed within 0.13 meV per atom in nine of ten, but about one magnetic run in fifty ended in another state."}, "notes": ["A learned potential took the relaxation's first steps, and DFT finished it. No distortion of lower symmetry was looked for, except any that an order of spins or orbitals brings, so the crystal may be unstable against one.", "The values with spin–orbit coupling rest on a further run, with no atom moved. All the others leave it out. In our tests on six compounds, our DFT code and VASP differed by 0.01 eV per atom on average in the coupling's effect on the formation energy.", "The hull is built from a list of measured and predicted phases of these elements, in the same method. Most of those were relaxed by a learned potential and then loosely by DFT, which in a few left the potential's cell as it was.", "In our tests the cohesive energies of 22 transition metals missed by 0.4 eV per atom on average, and a compound carries its elements' errors in proportion.", "The states at the Fermi level are averaged over about 0.1 eV.", "The formation energy is relative to hcp Sc (ferromagnetic in r²SCAN, unlike the real metal; the moments lower that metal by about 40 meV per Sc atom), fcc Ir and α-rhombohedral B."], "values": {"formation_energy_eV_per_atom": -0.495, "energy_above_hull_meV_per_atom": 91, "cohesive_energy_eV_per_atom": 6.86, "band_gap_eV": 0.0, "states_at_fermi_level_per_eV_per_atom": 0.42, "unenhanced_sommerfeld_coefficient_mJ_per_K2_per_mol_of_atoms": 0.99, "density_g_per_cm3": 13.65, "volume_Å3_per_atom": 11.59, "magnetic_order": "none", "formation_energy_with_spin_orbit_eV_per_atom": -0.475, "band_gap_with_spin_orbit_eV": 0.0, "states_at_fermi_level_with_spin_orbit_per_eV_per_atom": 0.42, "dimensions_of_bonding": 3, "is_polar": false, "nearest_neighbours_Å": {"B–B": 1.85, "Ir–B": 2.19, "Sc–Ir": 2.89}, "neighbours": {"Sc": "12 Ir (4 at 2.89 and 8 at 3.18 Å) and 12 B (8 at 3.04 and 4 at 3.09 Å)", "Ir": "5 B (2 at 2.19, 2 at 2.20 and 1 at 2.22 Å), 6 Ir at 2.65 to 3.06 Å and 3 Sc (1 at 2.89 and 2 at 3.18 Å)", "B": "1 B at 1.85 Å, 5 Ir (2 at 2.19, 2 at 2.20 and 1 at 2.22 Å) and 3 Sc (2 at 3.04 and 1 at 3.09 Å)"}, "lowest_mixture_of_other_formulas": [{"formula": "ScIr3B4", "space_group": "P6_3/m", "share_of_atoms": 0.575, "formation_energy_eV_per_atom": -0.63, "structure_is_from": "the Materials Project"}, {"formula": "Ir4B3", "space_group": "Fmm2", "share_of_atoms": 0.229, "formation_energy_eV_per_atom": -0.26, "structure_is_from": "our own calculations"}, {"formula": "Sc2Ir5B3", "space_group": "P4/mbm", "share_of_atoms": 0.196, "formation_energy_eV_per_atom": -0.839, "structure_is_from": "our own calculations"}], "energy_above_that_mixture_meV_per_atom": 91}, "structure": {"origin_choice": 2, "cell": {"a": 5.344, "c": 7.303}, "sites": [["Sc", "2a", 0.75, 0.25, 0.75], ["Ir", "8g", 0.25, 0.5018, 0.6019], ["B", "8g", 0.25, 0.0765, 0.9009]], "relaxed_in": "r²SCAN", "before_relaxation": {"source": "a calculated one from the Alexandria database", "space_group": "P4_2/nmc", "origin_choice": 2, "cell": {"a": 5.374, "c": 7.358}, "sites": [["Sc", "2a", 0.75, 0.25, 0.75], ["Ir", "8g", 0.25, 0.5015, 0.6015], ["B", "8g", 0.25, 0.0774, 0.8994]]}}, "notes_on_the_results": {"notes": ["Another structure of this formula, one built by analogy with a form of YIr₄B₄, in space group P4_2/n, lies 27 meV per atom below the crystal. That structure has a formation energy of −0.522 eV per atom and 12.4 Å³ per atom, and is listed with 18 atoms in its primitive cell. On its own mesh of k-points, that structure's gap is zero in r²SCAN.", "No lower state came from starting with parallel spins."]}, "run_times": {"relaxation_and_ground_state": ["The learned potential PET-MAD, first guess at the structure, which DFT may not use (18 atoms): 12 s on 4 vCPUs (AMD EPYC).", "Our DFT code, r²SCAN single point, 4 runs (18 atoms): from 15 s (54 k-points, spin-polarised) to 29 s (150 k-points, spin-polarised, light settings) on 4 vCPUs (Intel Xeon), summing to 77 s.", "Our DFT code, r²SCAN single point (18 atoms, 567 k-points): 17 s on 16 vCPUs (Intel Xeon).", "Our DFT code, r²SCAN relaxation (18 atoms, 245 k-points, 5 steps): 7 s on 16 vCPUs (Intel Xeon).", "Our DFT code, r²SCAN single point with band energies (18 atoms, 216 k-points, bands at 123 k-points): 14 s on 16 vCPUs (Intel Xeon).", "Our DFT code, r²SCAN single point with density of states (18 atoms, 108 k-points, 864-point k-mesh for the density of states): 22 s on 16 vCPUs (Intel Xeon).", "Our DFT code, r²SCAN+SOC single point with density of states (18 atoms, 108 k-points, 864-point k-mesh for the density of states): 24 s on 16 vCPUs (Intel Xeon).", "Together these used 28 vCPU-minutes."]}}